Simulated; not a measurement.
{"property": "formation energy and charge levels of a defect in a 2D semiconductor or insulator", "host": "monolayer WSSe (Janus 2H)", "formula": "WSSe", "defect": "an adatom of Sb on the S face", "symbol": "Sb_ad", "series": ["Adatoms on the S face, in monolayer WSSe, with what is put in changing", "Monolayers with Sb as an adatom, with the host changing"], "method": "Plane-wave PAW DFT in our DFT code, on a free-standing monolayer that repeats only in its plane, with no symmetry and no vibrations. r²SCAN+rVV10 made 110 rough relaxations in a cell of 48 sites at one k-point, from different sites, remade bonds, random moves and net spins, and from the lowest neutral shapes among 120 relaxations in a learned potential. The search had no starts from the learned potential PET-MAD. In 3,051 other cases its starts gave a neutral form over 0.1 eV (4% of a typical gap) below the other first starts' in 1.0%, and such a form of another defect in 2.4%. That test covered only neutral states. r²SCAN+rVV10 relaxed the lowest few at each charge in the main cell of 108 sites at Γ, and HSE06, which has no dispersion here, relaxed the lowest few of those, and each charge's shape at the next. r²SCAN+rVV10 also tried HSE06's lowest. rev-vdW-DF2 relaxed only r²SCAN+rVV10's lowest, or failing that HSE06's. Each of these three functionals has its own lattice, which is held. Forces were brought under 0.025 eV/Å. The charges from −2 to +2 were tried. The screened hybrid is a single point on HSE06's structure. It is r²SCAN with a share of exact exchange that follows the sheet's calculated screening, from 7% at short range to 100% at long range. Spin–orbit coupling is only in the values that name it, which are single points with any moment along the normal. Each listed charge's lowest state in the main cell was tested by our DFT code's search for lower electronic states. A charged cell is corrected to a lone defect by our own form of the dielectric-slab correction (after Komsa and others, Phys. Rev. X 4, 031044), with r²SCAN+rVV10's static polarisabilities and the far atoms' potentials. The large cell has 243 sites.", "lab_check_and_known_error": "This kind missed its lab check for levels, sites and ionisation energies, and passed it for the type of doping. The levels were measured by tunnelling in Mo and W dichalcogenides on substrates, while these sheets are free, and are themselves uncertain by 0.1 to 0.35 eV. With spin–orbit shifts added, HSE06's one-electron levels missed 21 measured depths by 0.30 eV on average (14% of the gap, against a mark of 10%), mostly by being shallower, and ordered 87% of clearly different pairs rightly. Its charge transition levels missed 12 by 0.29 eV (15%), the screened hybrid's by 0.27 (14%), and both ordered only 55% rightly. HSE06 had the measured type of doping in 24 of 26 cases, and the site, shape or spin in 10 of 14, some of them measured on thicker crystals, and two hosts' ionisation energies missed by 3% on average. Before doubtful measurements were set aside those were 25 of 29, 10 of 15 and, for three hosts, 6%. No formation energy was checked against a measurement. In r²SCAN+rVV10, and mostly in Mo and W dichalcogenides, a cell about twice as large moved formation energies and levels by 0.02 eV on average (under 1% of the mean energy or gap), though a shallow carrier's can move by 0.2. In that functional VASP repeated 49 formation energies to 0.02 eV on average (0.7% of their mean size), and 99 levels to under 0.01 eV (0.3% of the gap). In 59 cases from across this kind, a search with three times the starts found an HSE06 state that was over 0.1 eV lower (4% of a typical gap) at 10 of 195 charges, by up to 0.85 eV, though at none in a Mo or W dichalcogenide.", "definitions": "A defect counts as named while its guests stay near their sites and no other atom leaves its own by most of a bond. Other defects of the same atoms, such as swaps, weren't searched in full. Charge transition levels are thermodynamic, between the lowest shapes and spins found at each charge, and include the weakly screened energy of charging a sheet in vacuum. Of the band gaps, only the screened hybrid's and G₀W₀'s have that energy too, so a level just beyond another method's edge (a negative depth) can be inside a free sheet's gap. The screened hybrid's depths can be a few tenths of an eV too large, as its gap is mostly wider than G₀W₀'s and lacks spin–orbit coupling. A substrate or a dielectric would narrow the gap, and make donors and acceptors shallower. A carrier spreads over the cell if its mean weight on the outer half of the atoms is over 60% of that on all. A charge that is only such a carrier isn't counted, and a method that doesn't hold a charge has no value for its levels. A defect that is positive at mid-gap acts as a donor, and one that is negative as an acceptor, while a neutral one may still be a deep trap. There two charges are given where a level lies within 0.1 eV, and a neutral defect's spread carrier counts as given up. The screening length is 2π times the in-plane polarisability. One-electron levels are Kohn–Sham eigenvalues above that method's valence band, aligned by the far atoms with no charge correction. They're among the ten bands on either side of the last filled one, less those that spread over the cell. Without spin or spin–orbit coupling each holds two electrons. HSE06's solid reservoirs have r²SCAN+rVV10's cells, which are scaled to its own minimum unless they hold layers, chains or molecules. In a limit that is rich in one of the host's elements, the monolayer sets the other's, and no further compound is considered. A method in which the monolayer is unstable against its elements has no such limits. Heights count from the bent sheet, and nearest atoms are in Å from the defect's middle, with z along the normal. Moments are Hirshfeld's. A small v is a vacancy.", "notes": ["Sb_ad(0) is counted, in r²SCAN+rVV10 and the runs that start from it, with another shape. There: One Sb lies 3.08 Å beyond the sheet's outer plane of atoms, in a hollow, with 3 S at 3.60 Å. No covalent bond's length joins the Sb to the sheet.", "At the charge +2, HSE06 didn't hold a further hole at the defect.", "At the charge -2, r²SCAN+rVV10 didn't hold a further electron at the defect."], "host_values": {"vacuum": "Energies count from the mean of the two faces' vacuum levels. In HSE06 that of the S face, at positive z, lies 0.74 eV above the Se face's.", "lattice_constants_Å": {"HSE06": [3.222], "r²SCAN+rVV10": [3.234], "rev-vdW-DF2": [3.238]}, "bonds_in_HSE06_Å": {"W–S": [2.41], "W–Se": [2.52]}, "band_gap_eV": {"HSE06": 2.24, "screened hybrid": 2.76, "r²SCAN+rVV10": 1.85, "rev-vdW-DF2": 1.74, "r²SCAN+rVV10 with spin–orbit coupling": 1.58, "G₀W₀ from r²SCAN, on HSE06's structure": 2.54}, "valence_band_from_the_vacuum_eV": {"HSE06": -5.82, "screened hybrid": -6.12, "r²SCAN+rVV10": -5.67, "rev-vdW-DF2": -5.64, "r²SCAN+rVV10 with spin–orbit coupling": -5.43}, "static_screening_length_in_r²SCAN+rVV10_Å": 41.2, "formation_energy_eV_per_formula_unit": {"HSE06": -2.31, "r²SCAN+rVV10": -2.05, "rev-vdW-DF2": -1.95}}, "formation_energy_when_neutral_eV": {"caution": "Some of these results are doubtful; see the notes after them.", "from solid Sb (R-3m)": {"HSE06": 2.46, "r²SCAN+rVV10": 2.55, "rev-vdW-DF2": 2.62, "r²SCAN+rVV10 in the large cell": 2.55}, "notes_on_the_results": {"caution": ["At the charge 0, r²SCAN+rVV10 has another shape or spin than HSE06, and rev-vdW-DF2 starts from that."]}}, "energy_released_as_the_free_neutral_atom_joins_the_sheet_eV": {"HSE06": 0.03, "r²SCAN+rVV10": 0.25, "rev-vdW-DF2": 0.31, "r²SCAN+rVV10 in the large cell": 0.24}, "charge_with_the_Fermi_level_at_mid_gap": {"HSE06": "0", "screened hybrid": "0", "r²SCAN+rVV10": "0", "rev-vdW-DF2": "0"}, "charges_stable_within_the_gap": {"HSE06": [1, 0], "screened hybrid": [1, 0]}, "charge_transition_levels": [{"transition": "(+1/0)", "caution": "Some of these results are doubtful; see the notes after them.", "from_the_vacuum_eV": {"HSE06": -5.16, "screened hybrid": -5.14, "r²SCAN+rVV10": -5.08, "rev-vdW-DF2": -5.1, "r²SCAN+rVV10 with spin–orbit coupling": -5.11, "r²SCAN+rVV10 in the large cell": -5.06}, "above_the_valence_band_eV": {"HSE06": 0.66, "screened hybrid": 0.98, "r²SCAN+rVV10": 0.58, "rev-vdW-DF2": 0.54, "r²SCAN+rVV10 with spin–orbit coupling": 0.31, "r²SCAN+rVV10 in the large cell": 0.6}, "below_the_conduction_band_eV": {"HSE06": 1.58, "screened hybrid": 1.79, "r²SCAN+rVV10": 1.27, "rev-vdW-DF2": 1.21, "r²SCAN+rVV10 with spin–orbit coupling": 1.27, "r²SCAN+rVV10 in the large cell": 1.25}, "notes_on_the_results": {"caution": ["At the charge 0, r²SCAN+rVV10 has another shape or spin than HSE06, and rev-vdW-DF2 starts from that."]}}, {"transition": "(0/-1)", "caution": "Some of these results are doubtful; see the notes after them.", "from_the_vacuum_eV": {"HSE06": -3.12, "screened hybrid": -3.28, "r²SCAN+rVV10": -3.48, "rev-vdW-DF2": -3.91, "r²SCAN+rVV10 with spin–orbit coupling": -3.54, "r²SCAN+rVV10 in the large cell": -3.49}, "above_the_valence_band_eV": {"HSE06": 2.69, "screened hybrid": 2.83, "r²SCAN+rVV10": 2.18, "rev-vdW-DF2": 1.73, "r²SCAN+rVV10 with spin–orbit coupling": 1.88, "r²SCAN+rVV10 in the large cell": 2.17}, "below_the_conduction_band_eV": {"HSE06": -0.45, "screened hybrid": -0.07, "r²SCAN+rVV10": -0.33, "rev-vdW-DF2": 0.02, "r²SCAN+rVV10 with spin–orbit coupling": -0.3, "r²SCAN+rVV10 in the large cell": -0.32}, "notes_on_the_results": {"caution": ["At the charge 0, r²SCAN+rVV10 has another shape or spin than HSE06, and rev-vdW-DF2 starts from that. At the charge -1 the carrier is lower when spread over the cell in HSE06, where a higher state that holds it is counted."]}}], "agreement_of_the_methods": "HSE06, r²SCAN+rVV10 and rev-vdW-DF2 agree on the sign of the formation energy from the elements, and span 0.16 eV, or 6% of the largest. HSE06, screened hybrid, r²SCAN+rVV10 and rev-vdW-DF2 agree on its charge at mid-gap. From the vacuum, the 4 functionals' (+1/0) levels span 0.08 eV, or 4% of HSE06's gap. From the vacuum, the 4 functionals' (0/-1) levels span 0.79 eV, or 35% of HSE06's gap.", "states": [{"charge": 1, "method": "HSE06", "net_spin_μB": 2, "structure": "One Sb lies 2.45 Å beyond the sheet's outer plane of atoms, in line with a site of S along the normal, with 1 S at 2.50 Å.", "largest_moments_μB": ["Sb 1.76"], "Bader_charges_e": ["Sb +0.64"], "one_electron_levels_in_the_gap_eV": {"HSE06": ["1.83: up, empty, 37% on Sb, 28% on W, 23% on S, 12% on Se", "1.39 (×2): down, empty, 71% on Sb, 14% on S, 12% on W", "2.12: down, empty, 37% on W, 23% on Sb, 22% on S, 19% on Se"], "r²SCAN+rVV10 with spin–orbit coupling": ["0.61: empty", "0.97: empty", "1.30: empty", "1.49: empty"]}, "charge_correction_eV": 0.94, "nearest_atoms": ["Sb 0.00 0.00 4.07", "S 0.00 -0.01 1.58", "S 1.62 2.80 1.63", "S -1.62 2.80 1.63", "S 3.24 -0.02 1.63", "S -3.25 -0.02 1.63", "S 1.62 -2.82 1.63", "S -1.63 -2.82 1.63"]}, {"charge": 0, "method": "HSE06", "net_spin_μB": 3, "structure": "One Sb lies 3.58 Å beyond the sheet's outer plane of atoms, in a hollow, with 3 S at 4.04 Å. No covalent bond's length joins the Sb to the sheet.", "largest_moments_μB": ["Sb 2.86"], "Bader_charges_e": ["Sb +0.03"], "one_electron_levels_in_the_gap_eV": {"HSE06": ["0.06 (×2): up, filled, 95% on Sb", "0.25: up, filled, 72% on Sb, 13% on S, 13% on W"], "r²SCAN+rVV10 with spin–orbit coupling": ["0.15: filled", "0.24: filled"]}, "nearest_atoms": ["Sb 0.00 0.00 5.19", "S 0.00 -1.85 1.61", "S 1.61 0.94 1.61", "S -1.61 0.94 1.61", "S 3.22 -1.85 1.61", "S -3.22 -1.85 1.61", "S 0.00 3.73 1.61"], "next_states_found": [{"higher_by_eV": {"HSE06": 0.29}, "net_spin_μB": 1, "structure": "One Sb lies 2.42 Å beyond the sheet's outer plane of atoms, in line with a site of S along the normal, with 1 S at 2.44 Å."}]}, {"charge": -1, "method": "HSE06", "net_spin_μB": 0, "structure": "One Sb lies 2.37 Å beyond the sheet's outer plane of atoms, in line with a site of S along the normal, with 1 S at 2.34 Å.", "Bader_charges_e": ["Sb -0.01"], "one_electron_levels_in_the_gap_eV": {"HSE06": ["1.66 (×2): filled, 59% on Sb, 18% on W, 17% on S, 6% on Se"], "r²SCAN+rVV10 with spin–orbit coupling": ["1.07 (×2): filled", "1.29 (×2): filled"]}, "charge_correction_eV": 0.88, "nearest_atoms": ["Sb 0.00 0.00 3.95", "S 0.00 0.00 1.61", "S 1.60 2.76 1.60", "S -1.61 2.76 1.60", "S 3.19 0.00 1.60", "S 1.59 -2.78 1.60", "S -3.20 0.00 1.60", "S -1.59 -2.78 1.60"], "next_states_found": [{"higher_by_eV": {"HSE06": 0.18}, "net_spin_μB": 2, "structure": "One Sb lies 2.54 Å beyond the sheet's outer plane of atoms, in line with a site of S along the normal, with 1 S at 2.49 Å."}]}], "lowest_neutral_shapes_of_the_search": [{"method": "r²SCAN+rVV10, roughly, in the small cell", "above_the_lowest_eV": 0.0, "net_spin_μB": 3, "structure": "One Sb lies 3.08 Å beyond the sheet's outer plane of atoms, in a hollow, with 3 S at 3.59 (×2) and 3.61 Å. No covalent bond's length joins the Sb to the sheet."}, {"method": "r²SCAN+rVV10, roughly, in the small cell", "above_the_lowest_eV": 0.12, "net_spin_μB": 1, "structure": "One Sb lies 2.40 Å beyond the sheet's outer plane of atoms, in line with a site of S along the normal, with 1 S at 2.42 Å."}, {"method": "r²SCAN+rVV10, roughly, in the small cell", "above_the_lowest_eV": 0.43, "net_spin_μB": 1, "structure": "One Sb lies 2.78 Å beyond the sheet's outer plane of atoms, in a hollow, with 3 S at 3.34 Å. No covalent bond's length joins the Sb to the sheet."}], "run_times": ["r²SCAN+rVV10 single point in our DFT code (48 atoms): 16 s on 4 vCPUs (AMD EPYC).", "r²SCAN+rVV10 rough relaxations of the search, up to eight in turn, in our DFT code, 22 runs (49 atoms): 73 to 10,432 s each on 4 vCPUs (AMD EPYC 9755).", "relaxations with a learned potential, and not DFT (49 atoms): 3 s on one shared H100.", "r²SCAN+rVV10 single point in our DFT code, 5 runs (108 to 109 atoms): 33 to 170 s each on 16 vCPUs (AMD EPYC, AMD EPYC 9755).", "r²SCAN+rVV10 relaxation in our DFT code, 10 runs (109 atoms): 84 to 417 s each on 16 vCPUs (AMD EPYC 9755, AMD EPYC 9845, Intel Xeon Platinum 8488C).", "HSE06 single point in our DFT code (108 atoms): 14 s on one H200.", "HSE06 relaxation in our DFT code, 9 runs (109 atoms): 13 to 46 s each on one H100.", "HSE06 search for a lower electronic state in our DFT code, 3 runs (109 atoms): 35 to 63 s each on one H100.", "r²SCAN+rVV10 search for a lower electronic state in our DFT code, 3 runs (109 atoms): 312 to 677 s each on 16 vCPUs (AMD EPYC 9755).", "screened hybrid single point in our DFT code (108 atoms): 34 s on one H200.", "screened hybrid single point with a search for a lower electronic state in our DFT code, 3 runs (109 atoms): 41 to 89 s each on one H100.", "rev-vdW-DF2 single point in our DFT code (108 atoms): 26 s on 16 vCPUs (AMD EPYC).", "rev-vdW-DF2 relaxation with a search for a lower electronic state in our DFT code, 3 runs (109 atoms): 102 to 305 s each on 16 vCPUs (AMD EPYC 9755).", "r²SCAN+rVV10 spin–orbit single point in our DFT code (108 atoms): 15 s on one H200.", "r²SCAN+rVV10 spin–orbit single point with a search for a lower electronic state in our DFT code, 3 runs (109 atoms): 19 to 36 s each on one H100.", "r²SCAN+rVV10 single point in our DFT code (243 atoms): 15 s on one H200.", "r²SCAN+rVV10 relaxation in our DFT code, 3 runs (244 atoms): 19 to 29 s each on one H100."]}